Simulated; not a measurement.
{"formula": "Sc2ZnGa3", "space_group": "P3m1", "property": "orbital make-up of the electronic states", "method": {"name": "r²SCAN, with Löwdin's projections of the states", "program": "our DFT code", "known_error": "In our tests on 61 crystals, our DFT code and VASP agreed within 0.05 eV on a centre and 1 point on a share nine times in ten, but another choice of orbitals often changes a share by 10 to 60% of itself, and typically moves a centre by 0.1 eV, or by 0.3 for an early metal's d and 0.7 for a metal's p."}, "notes": ["Our DFT code projects the states on free atoms' orbitals, made orthogonal by Löwdin's method, and our own script averages over energy, so counts and shares are approximate.", "A shell's centre is the mean energy of the middle 80% of its filled states, over all its element's atoms, and its marks are the means around their 10% and 90% points. Its count includes its share of the bonds, so a formally empty shell has one too.", "In our tests against measurement (in arXiv:1505.05245 and arXiv:2007.11150), r²SCAN put the d states of Zn and Cd 1.6 to 3.2 eV too high.", "Energies are from the Fermi level, and states are counted down to −17 eV. A shell may have gaps between its marks, so its centre is a mean and needn't be a level. Weight in a distant band can pull a mark far out, and the centre too.", "Densities of states are of both spins, and are converged to about 5%, except beside narrow peaks and in dips. Those at the Fermi level are averaged over about 0.1 eV, so beside a steep edge they take in its tail.", "The rest of the states lies in shells that aren't named, such as most elements' outer s, or in no orbital, as between the atoms. Most metals' empty p shells aren't projected on, so their neighbours' counts and shares take in part of that weight.", "The d shell of Sc is wide enough to take in part of the neighbours' states, so its weight in the filled states and at the Fermi level can be too high."], "caution": "The crystal's structure or ground state is in some doubt; see the notes after the results.", "structure": {"cell": {"a": 4.287, "c": 6.563}, "sites": [["Sc", "1a", 0, 0, 0], ["Sc", "1a", 0, 0, 0.4913], ["Zn", "1b", "1/3", "2/3", 0.2126], ["Ga", "1b", "1/3", "2/3", 0.7825], ["Ga", "1c", "2/3", "1/3", 0.2702], ["Ga", "1c", "2/3", "1/3", 0.7104]], "relaxed_in": "r²SCAN", "starting_structure": "a guess, made by putting other elements into another crystal's structure, and relaxing or resizing it with learned potentials"}, "values": {"filled_shells": {"Sc 3d": {"electrons_per_atom": 2.0, "centre_eV": -2.12, "lower_mark_eV": -6.4, "upper_mark_eV": -0.3}, "Zn 3d": {"electrons_per_atom": 9.9, "centre_eV": -7.87, "lower_mark_eV": -8.2, "upper_mark_eV": -7.6}, "Ga 4s": {"electrons_per_atom": 1.1, "centre_eV": -7.39, "lower_mark_eV": -9.9, "upper_mark_eV": -3.5}, "Ga 4p": {"electrons_per_atom": 2.6, "centre_eV": -3.43, "lower_mark_eV": -7.8, "upper_mark_eV": -1.2}}, "states_at_the_fermi_level_per_eV_per_atom": 0.43, "mean_states_per_eV_per_atom_in_ranges_from_the_fermi_level": {"−1.5 to 0 eV": 0.35, "−0.3 to 0 eV": 0.32, "0 to 0.3 eV": 0.53, "0 to 1.5 eV": 0.53}, "shares_at_the_fermi_level_percent": {"Sc 3d": 71, "Ga 4p": 18, "Ga 4s": 2, "Zn 3d": 1, "the rest": 7}, "states_at_the_fermi_level_per_eV_per_atom_of_its_element": {"Sc 3d": 0.93, "Zn 3d": 0.014, "Ga 4s": 0.02, "Ga 4p": 0.16}}, "ground_state": {"method": "r²SCAN", "program": "our DFT code", "energy_above_hull_meV_per_atom": 1, "magnetic_order": "none"}, "notes_on_the_results": {"notes": ["Within 1.5 eV of the Fermi level the density of states, per eV and atom and averaged over about 0.1 eV, is highest (0.99) at the upper end of that range. Within 1.5 eV of the Fermi level it is lowest (0.21) at −0.50 eV.", "The remaining notes are on the crystal's structure and ground state.", "Learned potentials relaxed some other structures of this formula and put them higher, and DFT didn't calculate them, so one may still be lower."]}, "run_times": {"this_property": ["Our DFT code, r²SCAN single point with density of states (6 atoms, 600 k-points, 3,240-point k-mesh for the density of states): 17 s on 16 vCPUs (AMD EPYC)."]}}